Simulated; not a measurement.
{"formula": "Mg2MoO4", "space_group": "P4_122", "property": "lattice thermal conductivity", "of": {"temperature_K": 600}, "method": {"name": "the phonons' Boltzmann equation with three-phonon, four-phonon and isotope scattering but none by spins, and wave-like tunnelling between branches, on forces from r²SCAN+U", "program": "The DFT code, phono3py 4.13 and FourPhonon 1.3, with our own scripts for the force constants", "known_error": "In our test of r²SCAN near 300 K on 44 crystals that are bonded in three dimensions, it lay typically 13% above single crystals' measured values and 50% above polycrystals', and one in ten was off by a factor of 2. None of those was a metal or a magnet, or held hydrogen."}, "notes": ["The crystal is taken as perfectly ordered, and any mixing of its elements on one kind of site, as in a solid solution, would usually lower the conductivity, and greatly if their masses differ widely.", "The conductivity is a mean over directions, for the perfect lattice as it is at 0 K, whether or not that survives to this temperature.", "The force constants were fitted to the forces in 26 randomly displaced supercells, with Born charges found by perturbation theory with PBEsol+U, on the crystal as relaxed in that, with a U of 4.38 eV on Mo.", "The forces are those of the antiferromagnetic state that was calculated, at 0 K. Heat that the spins carry is left out, and so is their scattering of phonons. That scattering would lower the lattice's part, above all where the spins are disordered. In our test at 300 K, MnF₂, MnO and MnTe, and NiO and Fe₂O₃ with a U, came out at 0.7 to 1.4 times their measured conductivities, but Cr₂O₃ at 3.4 times.", "The strongest bonds set the cubic forces' share, which says little of a loosely held atom.", "The carriers' medians are weighted by the heat that each mode carries, and that of the free path needn't be the product of the other two. These medians follow whichever modes still carry the heat, so more scattering can raise them.", "Branches are counted from the lowest at each wavevector.", "The phonons' mesh has 245 wavevectors, and a listed mode's share of the heat is that of all its equivalent wavevectors together. The modes nearest Γ also stand for the longer waves that the mesh misses, so their shares, and those of the lowest frequencies, depend on the mesh.", "Tunnelling between branches is in the conductivity, and is left out of the shares of the heat and of the medians.", "The grains' walls are taken to scatter every phonon. The values by axis within one grain have the bulk crystal's tunnelling.", "An element's sites are numbered in the order in which the structure lists them.", "The heat capacity and the diffusivity too are the vibrations' alone.", "Wavevectors q are in the reciprocal axes of the conventional cell.", "The remaining notes are on the crystal's structure and ground state.", "The gap in r²SCAN+U may be too narrow, but a U on Mo or W can also open a gap in a crystal that is really a metal.", "r²SCAN+U can choose the wrong magnetic order, or give one to a crystal that really has none."], "caution": "The crystal's structure or ground state is in some doubt; see the notes after the results.", "structure": {"cell": {"a": 6.028, "c": 8.674}, "sites": [["Mg", "4a", 0, 0.2456, 0], ["Mg", "4c", 0.2453, 0.2453, 0.375], ["Mo", "4b", 0.5, 0.2466, 0], ["O", "8d", 0.0225, 0.2581, 0.7582], ["O", "8d", 0.2546, 0.4842, 0.9939]], "relaxed_in": "r²SCAN+U (U = 2.7 eV on Mo)", "starting_structure": "a calculated one from the Alexandria database"}, "values": {"conductivity_W_per_m_K": 6.9, "conductivity_by_axis_W_per_m_K": {"a": 7.1, "b": 7.1, "c": 6.6}, "isotopically_pure_conductivity_W_per_m_K": 7.0, "conductivity_in_100_nm_grains_W_per_m_K": 4.8, "conductivity_by_axis_within_one_100_nm_grain_W_per_m_K": {"a": 4.9, "b": 4.9, "c": 4.7}, "frequency_below_which_heat_is_carried_in_100_nm_grains_cm-1": {"50%": 89, "90%": 215}, "percent_of_heat_by_the_lowest_three_branches_in_100_nm_grains": 70, "lattice_thermal_diffusivity_mm2_per_s": 2.1, "isochoric_heat_capacity_MJ_per_m3_K": 3.39, "heat_carriers": {"median_free_path_nm": 40, "median_speed_km_per_s": 3.7, "median_lifetime_ps": 9.1, "percent_of_heat_capacity_that_carries_half_the_heat": 0.58}, "frequency_below_which_heat_is_carried_cm-1": {"50%": 78, "90%": 157}, "percent_of_heat_by_frequency_cm-1": {"0 to 50": 20, "50 to 100": 54, "100 to 150": 15, "150 to 200": 4, "200 to 250": 2, "250 to 300": 2, "over 300": 4}, "percent_of_heat_by_branch": {"1": 25, "2": 31, "3": 23, "4": 5, "5": 4, "6": 1, "7 to 84": 12}, "modes_that_carry_the_most_heat": [{"branch": 3, "at": "q = (1/7, 0, 0)", "equivalent_wavevectors": 4, "frequency_cm-1": 63, "speed_km_per_s": 7.6, "lifetime_ps": 17, "percent_of_heat": 6.4}, {"branch": 3, "at": "q = (1/7, 0, 1/5)", "equivalent_wavevectors": 8, "frequency_cm-1": 81, "speed_km_per_s": 7.0, "lifetime_ps": 9.3, "percent_of_heat": 5.0}, {"branch": 2, "at": "q = (1/7, 0, 0)", "equivalent_wavevectors": 4, "frequency_cm-1": 31, "speed_km_per_s": 4.0, "lifetime_ps": 42, "percent_of_heat": 4.3}, {"branch": 2, "at": "q = (1/7, 0, 1/5)", "equivalent_wavevectors": 8, "frequency_cm-1": 41, "speed_km_per_s": 3.7, "lifetime_ps": 22, "percent_of_heat": 3.4}, {"branch": 2, "at": "q = (1/7, 1/7, 1/5)", "equivalent_wavevectors": 8, "frequency_cm-1": 60, "speed_km_per_s": 4.3, "lifetime_ps": 19, "percent_of_heat": 3.4}, {"branch": 2, "at": "q = (1/7, 1/7, 0)", "equivalent_wavevectors": 4, "frequency_cm-1": 53, "speed_km_per_s": 4.4, "lifetime_ps": 26, "percent_of_heat": 2.8}, {"branch": 1, "at": "q = (1/7, 0, 1/5)", "equivalent_wavevectors": 8, "frequency_cm-1": 38, "speed_km_per_s": 3.5, "lifetime_ps": 19, "percent_of_heat": 2.5}, {"branch": 3, "at": "q = (1/7, 1/7, 1/5)", "equivalent_wavevectors": 8, "frequency_cm-1": 95, "speed_km_per_s": 6.3, "lifetime_ps": 6.3, "percent_of_heat": 2.5}], "heat_capacity_weighted_anharmonic_linewidth_percent_of_frequency": 2.3, "cubic_forces_at_classical_thermal_displacements_percent_of_harmonic": 22, "four_phonon_percent_of_heat_carrying_phonons_scattering": 5, "tunnelling_percent_of_conductivity": 11}, "ground_state": {"method": "r²SCAN+U", "program": "dft", "energy_above_hull_meV_per_atom": 30, "magnetic_order": "antiferromagnetic"}, "notes_on_the_results": {"notes": ["The conductivity would be 5% higher without four-phonon scattering, and unchanged in the relaxation-time approximation.", "Our own correction for the longest sound waves, which phono3py's mesh samples poorly, gives 15% of the conductivity.", "Tunnelling isn't calculated again for the mean values without four-phonon scattering, with one isotope of each element and in grains, but is held at 0.79 W/(m K).", "By the fitted force constants, the lowest optical mode at Γ is 123 cm⁻¹, moving the atoms mostly perpendicular to c, with 78% of its kinetic energy on Mo and 14% on O; and the lowest mode of the waves that double the cell, at Z, is 73 cm⁻¹, moving the atoms mostly perpendicular to c, with 48% of its kinetic energy on Mo, 29% on O (15% on O1 and 14% on O2) and 23% on Mg (12% on Mg2 and 11% on Mg1).", "A separate calculation of its harmonic spectrum, by frozen waves, found no imaginary mode at its own wavevectors.", "The remaining notes are on the crystal's structure and ground state.", "A U works against bonds between atoms of Mo or W, and favours moments in their place: in our tests with r²SCAN, it removed the pairs of MoO₂'s measured structure, and took the real La₂Mo₂O₇ from 9 to 67 meV per atom above the hull. Here such atoms have moments and lie near enough to bond, so those moments, the structure and any gap may be false, and the crystal may seem more stable than it is."]}, "run_times": {"this_property": ["Drawing of randomly displaced supercells: 4 s on 4 vCPUs (Intel Xeon).", "r²SCAN+U single point, 16 runs (spin-polarised): from 85 s (168 atoms, 4 k-points) to 11 min (280 atoms, 4 k-points) on 16 vCPUs, summing to 73 min.", "r²SCAN+U single point, 13 runs (spin-polarised): from 6 s (168 atoms, 4 k-points) to 17 s (280 atoms, 2×2×2 k-mesh) on one H100 GPU, summing to 2.0 min.", "r²SCAN+U single point (280 atoms, 2×2×2 k-mesh, spin-polarised): 7.8 min on 32 vCPUs (AMD EPYC).", "PBEsol+U single point, 3 runs (56 atoms, spin-polarised): from 16 s (3×3×3 k-mesh) to 39 s (54 k-points) on 16 vCPUs (AMD EPYC), summing to 71 s.", "PBEsol+U search for the lowest filling of the orbitals (56 atoms, 4 k-points, spin-polarised, light settings): 1.8 min on 16 vCPUs (AMD EPYC).", "PBEsol+U relaxation (56 atoms, 3×3×3 k-mesh, spin-polarised, 6 steps): 32 s on 16 vCPUs (AMD EPYC).", "PBEsol+U single point with band energies, 3 runs (56 atoms, 54 k-points, spin-polarised): from 56 s (bands at 9 k-points) to 2.8 min (bands at 53 k-points) on 16 vCPUs (AMD EPYC), summing to 5.2 min.", "PBEsol+U DFPT permittivity and Born charges with their ground state (56 atoms, 36 k-points, 144-point k-mesh for the field's response in a reduced basis, spin-polarised): 13 min on 32 vCPUs (AMD EPYC).", "phono3py and FourPhonon, phonon Boltzmann transport with three-phonon scattering and randomly sampled four-phonon processes, after a fit of force constants to given forces (28 atoms, 245 three-phonon q-points): 7.1 min on 16 vCPUs (AMD EPYC).", "Together these used 35 vCPU-hours and 2.0 min of an H100."]}}